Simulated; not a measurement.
{"formula": "CrMn2Rh", "space_group": "P4/mmm", "property": "relaxed structure and formation energy", "method": {"name": "r²SCAN", "program": "dft", "known_error": "On magnetic metals in our tests, it missed measured formation enthalpies by 0.08 eV per atom and volumes by 2% on average. Its competing phases and elements may have used any of our builds. Put on one zero, their energies agreed within 0.13 meV per atom in nine of ten, but about one magnetic run in fifty ended in another state."}, "notes": ["A learned potential took the relaxation's first steps, and DFT finished it. No distortion of lower symmetry was looked for, except any that an order of spins or orbitals brings, so the crystal may be unstable against one.", "The hull is built from a list of measured and predicted phases of these elements, in the same method. Most of those were relaxed by a learned potential and then loosely by DFT, which in a few left the potential's cell as it was.", "In our tests the cohesive energies of 22 transition metals missed by 0.4 eV per atom on average, and a compound carries its elements' errors in proportion.", "The states at the Fermi level are averaged over about 0.1 eV.", "The formation energy is relative to antiferromagnetic bcc Cr, antiferromagnetic δ-Mn (lower in r²SCAN than its usual form) and fcc Rh.", "r²SCAN puts the magnetic metals Cr, Fe and Co too low in energy beside many of their compounds, so one that has been made can seem unstable, most of all where that element is among its competing phases. In our tests, the formation energies of CoSb, Co₂P, Zr₂Co, HfCo₂, FeGe, FeSi and Cr₃Si lay about 0.1 to 0.2 eV per atom above measured ones, but those of Pt's alloys with Cr or Fe (CrPt₃, FePt, FePt₃ and Fe₃Pt) lay about as far below.", "r²SCAN can give a metal moments that are too large, or that the real one lacks, and can choose the wrong order.", "r²SCAN's large moments on Mn made several metals' volumes over 5% too large in our tests."], "values": {"formation_energy_eV_per_atom": -0.291, "energy_above_hull_meV_per_atom": 47, "cohesive_energy_eV_per_atom": 4.14, "band_gap_eV": 0.0, "states_at_fermi_level_per_eV_per_atom": 0.22, "unenhanced_sommerfeld_coefficient_mJ_per_K2_per_mol_of_atoms": 0.51, "density_g_per_cm3": 7.9, "volume_Å3_per_atom": 13.91, "magnetic_order": "ferrimagnetic", "kind_of_order_is_decided_in_this_method": true, "net_moment_μB_per_formula_unit": 5.01, "dimensions_of_bonding": 3, "is_polar": false, "nearest_neighbours_Å": {"Cr–Mn": 2.62, "Mn–Rh": 2.63}, "neighbours": {"Cr": "8 Mn at 2.62 Å, 2 Rh at 2.95 Å and 4 Cr at 3.07 Å", "Mn": "4 Cr at 2.62 Å, 4 Rh at 2.63 Å and 6 Mn (1 at 2.94, 1 at 2.97 and 4 at 3.07 Å)", "Rh": "8 Mn at 2.63 Å, 2 Cr at 2.95 Å and 4 Rh at 3.07 Å"}, "lowest_mixture_of_other_formulas": [{"formula": "Mn2Rh", "space_group": "Cmcm", "share_of_atoms": 0.75, "formation_energy_eV_per_atom": -0.39, "structure_is_from": "Alexandria"}, {"formula": "Cr", "share_of_atoms": 0.25}], "energy_above_that_mixture_meV_per_atom": 2}, "structure": {"cell": {"a": 3.07, "c": 5.904}, "sites": [["Cr", "1a", 0, 0, 0], ["Mn", "2h", 0.5, 0.5, 0.2486], ["Rh", "1b", 0, 0, 0.5]], "relaxed_in": "r²SCAN", "before_relaxation": {"source": "a calculated one from the Alexandria database", "space_group": "P4/mmm", "cell": {"a": 3.015, "c": 5.839}, "sites": [["Cr", "1a", 0, 0, 0], ["Mn", "2h", 0.5, 0.5, 0.2365], ["Rh", "1b", 0, 0, 0.5]]}}, "notes_on_the_results": {"notes": ["The crystal lies 47 meV per atom above another structure of this formula, one built by analogy with a form of CrMn₂Co, in space group Fm-3m. That structure has a formation energy of −0.338 eV per atom and 14.1 Å³ per atom, and is listed with 4 atoms in its primitive cell. On its own mesh of k-points, that structure's gap is zero in r²SCAN.", "Its electrons could fill whole bands, but these overlap the next by at least 0.80 eV."]}, "run_times": {"relaxation_and_ground_state": ["The learned potential PET-OMat, first guess at the structure, which DFT may not use (4 atoms): 9 s on 4 vCPUs (AMD EPYC).", "r²SCAN single point (4 atoms, 192 k-points, spin-polarised): 57 s on 4 vCPUs (Intel Xeon).", "r²SCAN relaxation (4 atoms, 720 k-points, spin-polarised, 5 steps): 16 s on 4 vCPUs (Intel Xeon).", "r²SCAN relaxation, 3 runs (spin-polarised): from 13 s (4 atoms, 3,600 k-points, 5 steps) to 27 s (8 atoms, 360 k-points, 11 steps) on 16 vCPUs (Intel Xeon), summing to 57 s.", "r²SCAN single point, 15 runs (spin-polarised, light settings): from 7 s (4 atoms, 810 k-points) to 28 s (8 atoms, 400 k-points) on 4 vCPUs (Intel Xeon), summing to 3.4 min.", "r²SCAN single point, 3 runs (8 atoms, spin-polarised): from 7 s (400 k-points, light settings) to 15 s (768 k-points) on 16 vCPUs (Intel Xeon), summing to 30 s.", "r²SCAN single point with band energies (4 atoms, 3,600 k-points, bands at 337 k-points, spin-polarised): 9 s on 16 vCPUs (Intel Xeon).", "Together these used 45 vCPU-minutes."]}}